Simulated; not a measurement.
{"material": "amorphous Ta₀.₈Y₀.₂O₂.₃ on 4H-SiC", "family": "amorphous insulators on GaN and silicon carbide", "design": {"channel": "4H-SiC", "host": "Ta", "guest": "Y", "share": 0.2, "nitrogen": 0}, "what": "one periodic stack of amorphous Ta₀.₈Y₀.₂O₂.₃ and 4H-SiC(0001), with two interfaces", "formula": "Ta24Y6C120H24O81Si120", "method": "Quenched from the melt with the learned potential PET-MAD, and partly relaxed in r²SCAN with the channel's inner planes held. The barriers use this stack's line-up, HSE06 edges for the channel, and dielectric-dependent PBE0 edges for the vibrating glass. The channel is two mirrored halves, whose backs are capped with hydrogen and face each other across a gap.", "check_against_measurements": {"summary": "Barriers for holes were compared with 18 photoemission values from three groups, mostly of simple oxides on GaN. A change of insulator within one group's values was 0.63 eV off, against 1.03 eV for predicting no change, but among the metal oxides alone it was hardly better than predicting no change. Barriers for electrons failed the same check (1.6 eV off, no better than no change), and oxynitrides, the interface's own dipole and the other properties are unchecked.", "properties": {"barrier for holes": {"bar": "missed, with an error in a change of 0.63 eV, where 0.5 was allowed and predicting no change gives 1.03", "least_change_taken_as_resolved": "0.65 eV"}}, "failed": {"barrier for electrons": "an error in a change of 1.63 eV, against a bar of 0.50 and 1.60 for predicting no change"}}, "known_limit": "Against 12 measured cases on GaN and SiC, ten of this method's conduction edges were within about 0.8 eV, as often high as low. MgO's was about 3 eV too low, and that of an oxide of Al and Ti 1.5 eV too high. So a change in the barrier for electrons between insulators was no better than predicting none.", "caveats": ["By our own rule, a cell is partly crystallised if its cations' strongest Bragg peak is over half a perfect crystal's. Glassy ones have 0.15 to 0.4 of it, and some lie between.", "The hybrid's gaps of these glasses can miss those of real films by about 2 eV either way. Silica's is 9.9 eV against a measured 8.9 (Afanas'ev and Stesmans, 2000), and MgO's barriers on GaN are 2.3 eV for holes and 0.1 for electrons, against a measured 1.2 and 2.8 (Supardan and colleagues, 2019)."], "quench_ps": 13.8, "partly_crystallised": false, "strongest_bragg_peak_of_the_cations": 0.276, "barriers_ev": {"electrons": 0.345, "holes": 2.087}, "r2scan_gap_at_one_k_point_ev": 2.282, "largest_force_left_ev_angstrom": 0.101, "structure_from_learned_potential": {"lattice_angstrom": [[9.228, 5.328, 0.0], [-9.228, 5.328, 0.0], [0.0, 0.0, 46.608]], "sites_fractional": [["Si", 0.9947, 0.5008, 0.5895], ["Si", 0.17, 0.8363, 0.587], ["Si", 0.0055, 0.0028, 0.5866], ["Si", 0.1664, 0.3349, 0.5888], ["Si", 0.3343, 0.6706, 0.5882], ["Si", 0.3334, 0.1749, 0.5895], ["Si", 0.5064, 0.5052, 0.5885], ["Si", 0.6686, 0.8332, 0.5881], ["Si", 0.5011, 0.0034, 0.5861], ["Si", 0.6685, 0.3369, 0.587], ["Si", 0.8383, 0.673, 0.5867], ["Si", 0.8277, 0.1649, 0.5887], ["C", 0.1654, 0.6661, 0.5751], ["C", 0.3339, 0.0055, 0.5748], ["C", 0.1679, 0.1712, 0.5738], ["C", 0.3357, 0.503, 0.576], ["C", 0.5019, 0.8346, 0.5743], ["C", 0.5009, 0.3368, 0.5748], ["C", 0.6699, 0.6696, 0.5737], ["C", 0.8349, 0.0013, 0.5752], ["C", 0.667, 0.1694, 0.5734], ["C", 0.8345, 0.5043, 0.5739], ["C", 0.0044, 0.8363, 0.5733], ["C", 0.9977, 0.3343, 0.5762], ["Si", 0.166, 0.666, 0.5342], ["Si", 0.3332, 0.0015, 0.5341], ["Si", 0.1671, 0.1676, 0.5339], ["Si", 0.3338, 0.5004, 0.5346], ["Si", 0.5004, 0.8331, 0.5339], ["Si", 0.4998, 0.3338, 0.5343], ["Si", 0.667, 0.6669, 0.5337], ["Si", 0.8335, 0.0003, 0.5343], ["Si", 0.6669, 0.1673, 0.5336], ["Si", 0.8337, 0.5008, 0.5338], ["Si", 0.0008, 0.8336, 0.5334], ["Si", 0.9993, 0.3334, 0.5348], ["C", 0.1667, 0.5, 0.5206], ["C", 0.3333, 0.8333, 0.5206], ["C", 0.1667, 1.0, 0.5206], ["C", 0.3333, 0.3333, 0.5206], ["C", 0.5, 0.6667, 0.5206], ["C", 0.5, 0.1667, 0.5206], ["C", 0.6667, 0.5, 0.5206], ["C", 0.8333, 0.8333, 0.5206], ["C", 0.6667, 1.0, 0.5206], ["C", 0.8333, 0.3333, 0.5206], ["C", 0.0, 0.6667, 0.5206], ["C", 0.0, 0.1667, 0.5206], ["Si", 0.1667, 0.5, 0.4799], ["Si", 0.3333, 0.8333, 0.4799], ["Si", 0.1667, 1.0, 0.4799], ["Si", 0.3333, 0.3333, 0.4799], ["Si", 0.5, 0.6667, 0.4799], ["Si", 0.5, 0.1667, 0.4799], ["Si", 0.6667, 0.5, 0.4799], ["Si", 0.8333, 0.8333, 0.4799], ["Si", 0.6667, 1.0, 0.4799], ["Si", 0.8333, 0.3333, 0.4799], ["Si", 0.0, 0.6667, 0.4799], ["Si", 0.0, 0.1667, 0.4799], ["C", 0.1667, 0.6667, 0.4664], ["C", 0.3333, 0.0, 0.4664], ["C", 0.1667, 0.1667, 0.4664], ["C", 0.3333, 0.5, 0.4664], ["C", 0.5, 0.8333, 0.4664], ["C", 0.5, 0.3333, 0.4664], ["C", 0.6667, 0.6667, 0.4664], ["C", 0.8333, 0.0, 0.4664], ["C", 0.6667, 0.1667, 0.4664], ["C", 0.8333, 0.5, 0.4664], ["C", 0.0, 0.8333, 0.4664], ["C", 0.0, 0.3333, 0.4664], ["Si", 0.1667, 0.6667, 0.4259], ["Si", 0.3333, 0.0, 0.4259], ["Si", 0.1667, 0.1667, 0.4259], ["Si", 0.3333, 0.5, 0.4259], ["Si", 0.5, 0.8333, 0.4259], ["Si", 0.5, 0.3333, 0.4259], ["Si", 0.6667, 0.6667, 0.4259], ["Si", 0.8333, 0.0, 0.4259], ["Si", 0.6667, 0.1667, 0.4259], ["Si", 0.8333, 0.5, 0.4259], ["Si", 0.0, 0.8333, 0.4259], ["Si", 0.0, 0.3333, 0.4259], ["C", 1.0, 0.5, 0.4125], ["C", 0.1667, 0.8333, 0.4125], ["C", 0.0, 0.0, 0.4125], ["C", 0.1667, 0.3333, 0.4125], ["C", 0.3333, 0.6667, 0.4125], ["C", 0.3333, 0.1667, 0.4125], ["C", 0.5, 0.5, 0.4125], ["C", 0.6667, 0.8333, 0.4125], ["C", 0.5, 1.0, 0.4125], ["C", 0.6667, 0.3333, 0.4125], ["C", 0.8333, 0.6667, 0.4125], ["C", 0.8333, 0.1667, 0.4125], ["Si", 1.0, 0.5, 0.3719], ["Si", 0.1667, 0.8333, 0.3719], ["Si", 0.0, 0.0, 0.3719], ["Si", 0.1667, 0.3333, 0.3719], ["Si", 0.3333, 0.6667, 0.3719], ["Si", 0.3333, 0.1667, 0.3719], ["Si", 0.5, 0.5, 0.3719], ["Si", 0.6667, 0.8333, 0.3719], ["Si", 0.5, 1.0, 0.3719], ["Si", 0.6667, 0.3333, 0.3719], ["Si", 0.8333, 0.6667, 0.3719], ["Si", 0.8333, 0.1667, 0.3719], ["C", 0.1667, 0.6667, 0.3584], ["C", 0.3333, 0.0, 0.3584], ["C", 0.1667, 0.1667, 0.3584], ["C", 0.3333, 0.5, 0.3584], ["C", 0.5, 0.8333, 0.3584], ["C", 0.5, 0.3333, 0.3584], ["C", 0.6667, 0.6667, 0.3584], ["C", 0.8333, 0.0, 0.3584], ["C", 0.6667, 0.1667, 0.3584], ["C", 0.8333, 0.5, 0.3584], ["C", 0.0, 0.8333, 0.3584], ["C", 0.0, 0.3333, 0.3584], ["H", 0.1667, 0.6667, 0.3354], ["H", 0.3333, 0.0, 0.3354], ["H", 0.1667, 0.1667, 0.3354], ["H", 0.3333, 0.5, 0.3354], ["H", 0.5, 0.8333, 0.3354], ["H", 0.5, 0.3333, 0.3354], ["H", 0.6667, 0.6667, 0.3354], ["H", 0.8333, 0.0, 0.3354], ["H", 0.6667, 0.1667, 0.3354], ["H", 0.8333, 0.5, 0.3354], ["H", 0.0, 0.8333, 0.3354], ["H", 0.0, 0.3333, 0.3354], ["Si", 0.9947, 0.4976, 0.0001], ["Si", 0.1666, 0.8328, 0.0], ["Si", 0.9998, 0.9996, 0.9991], ["Si", 0.1658, 0.3336, 0.9981], ["Si", 0.3326, 0.6658, 0.9994], ["Si", 0.3317, 0.1634, 0.0005], ["Si", 0.4989, 0.5, 0.9994], ["Si", 0.6668, 0.8312, 0.0001], ["Si", 0.4993, 0.9997, 0.0006], ["Si", 0.6653, 0.3311, 0.0001], ["Si", 0.8299, 0.6623, 0.9995], ["Si", 0.8295, 0.1665, 0.9993], ["C", 0.1639, 0.665, 0.013], ["C", 0.3321, 0.9979, 0.0141], ["C", 0.1651, 0.166, 0.0128], ["C", 0.3327, 0.4988, 0.0131], ["C", 0.5004, 0.8326, 0.013], ["C", 0.4984, 0.3321, 0.0126], ["C", 0.6663, 0.6651, 0.0137], ["C", 0.8336, 0.0002, 0.0123], ["C", 0.6651, 0.1662, 0.0141], ["C", 0.8303, 0.4985, 0.0137], ["C", 0.9972, 0.8312, 0.0125], ["C", 0.9979, 0.3321, 0.0128], ["Si", 0.1662, 0.6663, 0.0537], ["Si", 0.3331, 0.9995, 0.0542], ["Si", 0.1662, 0.1668, 0.0536], ["Si", 0.3332, 0.4996, 0.0535], ["Si", 0.5001, 0.833, 0.0538], ["Si", 0.4996, 0.3332, 0.0537], ["Si", 0.6666, 0.6663, 0.054], ["Si", 0.8337, 0.0003, 0.0536], ["Si", 0.6666, 0.1669, 0.0542], ["Si", 0.8329, 0.4999, 0.0541], ["Si", 0.9993, 0.8329, 0.0536], ["Si", 0.9998, 0.3332, 0.0535], ["C", 0.1667, 0.5, 0.0674], ["C", 0.3333, 0.8333, 0.0674], ["C", 0.1667, 1.0, 0.0674], ["C", 0.3333, 0.3333, 0.0674], ["C", 0.5, 0.6667, 0.0674], ["C", 0.5, 0.1667, 0.0674], ["C", 0.6667, 0.5, 0.0674], ["C", 0.8333, 0.8333, 0.0674], ["C", 0.6667, 1.0, 0.0674], ["C", 0.8333, 0.3333, 0.0674], ["C", 0.0, 0.6667, 0.0674], ["C", 0.0, 0.1667, 0.0674], ["Si", 0.1667, 0.5, 0.108], ["Si", 0.3333, 0.8333, 0.108], ["Si", 0.1667, 1.0, 0.108], ["Si", 0.3333, 0.3333, 0.108], ["Si", 0.5, 0.6667, 0.108], ["Si", 0.5, 0.1667, 0.108], ["Si", 0.6667, 0.5, 0.108], ["Si", 0.8333, 0.8333, 0.108], ["Si", 0.6667, 1.0, 0.108], ["Si", 0.8333, 0.3333, 0.108], ["Si", 0.0, 0.6667, 0.108], ["Si", 0.0, 0.1667, 0.108], ["C", 0.1667, 0.6667, 0.1216], ["C", 0.3333, 0.0, 0.1216], ["C", 0.1667, 0.1667, 0.1216], ["C", 0.3333, 0.5, 0.1216], ["C", 0.5, 0.8333, 0.1216], ["C", 0.5, 0.3333, 0.1216], ["C", 0.6667, 0.6667, 0.1216], ["C", 0.8333, 0.0, 0.1216], ["C", 0.6667, 0.1667, 0.1216], ["C", 0.8333, 0.5, 0.1216], ["C", 0.0, 0.8333, 0.1216], ["C", 0.0, 0.3333, 0.1216], ["Si", 0.1667, 0.6667, 0.1621], ["Si", 0.3333, 0.0, 0.1621], ["Si", 0.1667, 0.1667, 0.1621], ["Si", 0.3333, 0.5, 0.1621], ["Si", 0.5, 0.8333, 0.1621], ["Si", 0.5, 0.3333, 0.1621], ["Si", 0.6667, 0.6667, 0.1621], ["Si", 0.8333, 0.0, 0.1621], ["Si", 0.6667, 0.1667, 0.1621], ["Si", 0.8333, 0.5, 0.1621], ["Si", 0.0, 0.8333, 0.1621], ["Si", 0.0, 0.3333, 0.1621], ["C", 1.0, 0.5, 0.1755], ["C", 0.1667, 0.8333, 0.1755], ["C", 0.0, 0.0, 0.1755], ["C", 0.1667, 0.3333, 0.1755], ["C", 0.3333, 0.6667, 0.1755], ["C", 0.3333, 0.1667, 0.1755], ["C", 0.5, 0.5, 0.1755], ["C", 0.6667, 0.8333, 0.1755], ["C", 0.5, 1.0, 0.1755], ["C", 0.6667, 0.3333, 0.1755], ["C", 0.8333, 0.6667, 0.1755], ["C", 0.8333, 0.1667, 0.1755], ["Si", 1.0, 0.5, 0.2161], ["Si", 0.1667, 0.8333, 0.2161], ["Si", 0.0, 0.0, 0.2161], ["Si", 0.1667, 0.3333, 0.2161], ["Si", 0.3333, 0.6667, 0.2161], ["Si", 0.3333, 0.1667, 0.2161], ["Si", 0.5, 0.5, 0.2161], ["Si", 0.6667, 0.8333, 0.2161], ["Si", 0.5, 1.0, 0.2161], ["Si", 0.6667, 0.3333, 0.2161], ["Si", 0.8333, 0.6667, 0.2161], ["Si", 0.8333, 0.1667, 0.2161], ["C", 0.1667, 0.6667, 0.2296], ["C", 0.3333, 0.0, 0.2296], ["C", 0.1667, 0.1667, 0.2296], ["C", 0.3333, 0.5, 0.2296], ["C", 0.5, 0.8333, 0.2296], ["C", 0.5, 0.3333, 0.2296], ["C", 0.6667, 0.6667, 0.2296], ["C", 0.8333, 0.0, 0.2296], ["C", 0.6667, 0.1667, 0.2296], ["C", 0.8333, 0.5, 0.2296], ["C", 0.0, 0.8333, 0.2296], ["C", 0.0, 0.3333, 0.2296], ["H", 0.1667, 0.6667, 0.2526], ["H", 0.3333, 0.0, 0.2526], ["H", 0.1667, 0.1667, 0.2526], ["H", 0.3333, 0.5, 0.2526], ["H", 0.5, 0.8333, 0.2526], ["H", 0.5, 0.3333, 0.2526], ["H", 0.6667, 0.6667, 0.2526], ["H", 0.8333, 0.0, 0.2526], ["H", 0.6667, 0.1667, 0.2526], ["H", 0.8333, 0.5, 0.2526], ["H", 0.0, 0.8333, 0.2526], ["H", 0.0, 0.3333, 0.2526], ["Ta", 0.6175, 0.9527, 0.7579], ["O", 0.8518, 0.6956, 0.622], ["O", 0.5567, 0.4955, 0.8518], ["O", 0.1722, 0.834, 0.6228], ["O", 0.4717, 0.837, 0.7871], ["Ta", 0.1057, 0.6266, 0.7099], ["Ta", 0.1313, 0.6941, 0.8829], ["O", 0.8158, 0.6444, 0.9633], ["O", 0.7684, 0.2991, 0.9162], ["O", 0.0024, 0.1361, 0.6668], ["O", 0.1508, 0.8819, 0.9084], ["O", 0.6837, 0.5125, 0.9154], ["Y", 0.9813, 0.5241, 0.8209], ["O", 0.9867, 0.5772, 0.9122], ["O", 0.4453, 0.9308, 0.6704], ["O", 0.6992, 0.2416, 0.6705], ["Y", 0.6887, 0.8869, 0.8239], ["O", 0.3315, 0.1115, 0.7548], ["O", 0.7268, 0.5333, 0.6661], ["O", 0.6708, 0.8177, 0.6233], ["O", 0.0277, 0.0129, 0.7192], ["O", 0.9557, 0.4836, 0.6839], ["O", 0.6833, 0.3451, 0.6213], ["O", 0.3271, 0.6658, 0.965], ["O", 0.4977, 0.3582, 0.7922], ["Ta", 0.6787, 0.6739, 0.6488], ["O", 0.2609, 0.3337, 0.8281], ["O", 0.1713, 0.8022, 0.7283], ["O", 0.469, 0.1963, 0.8605], ["O", 0.9729, 0.499, 0.6246], ["O", 0.8189, 0.5421, 0.7913], ["Ta", 0.1693, 0.002, 0.9425], ["Y", 0.1103, 0.9432, 0.7535], ["Ta", 0.8176, 0.4315, 0.6543], ["O", 0.6251, 0.3643, 0.7421], ["Ta", 0.0068, 0.8882, 0.836], ["O", 0.517, 0.5167, 0.9644], ["Y", 0.4828, 0.8531, 0.892], ["O", 0.3069, 0.8731, 0.8677], ["O", 0.5076, 0.0103, 0.9658], ["Ta", 0.6585, 0.6695, 0.9398], ["O", 0.5003, 0.9978, 0.6207], ["Ta", 0.305, 0.6576, 0.7712], ["O", 0.0136, 0.997, 0.963], ["O", 0.4604, 0.7596, 0.7375], ["Ta", 0.6162, 0.1843, 0.8415], ["O", 0.7212, 0.9167, 0.7276], ["O", 0.1753, 0.025, 0.8541], ["Ta", 0.5737, 0.6818, 0.721], ["Ta", 0.777, 0.5432, 0.754], ["Ta", 0.0852, 0.2281, 0.8078], ["O", 0.6343, 0.0265, 0.8523], ["Ta", 0.6501, 0.662, 0.8772], ["O", 0.6744, 0.9843, 0.9175], ["Ta", 0.8983, 0.0586, 0.7017], ["O", 0.7234, 0.9882, 0.6757], ["O", 0.0267, 0.9963, 0.6212], ["O", 0.979, 0.4957, 0.9646], ["O", 0.2725, 0.6776, 0.9053], ["Ta", 0.6427, 0.0657, 0.6526], ["O", 0.4728, 0.0575, 0.9093], ["Ta", 0.0351, 0.869, 0.651], ["O", 0.8073, 0.16, 0.9646], ["Ta", 0.2863, 0.7769, 0.654], ["O", 0.3268, 0.1965, 0.6238], ["Y", 0.2014, 0.3316, 0.7304], ["O", 0.9312, 0.5598, 0.7348], ["O", 0.1687, 0.3303, 0.6237], ["O", 0.1693, 0.8496, 0.9648], ["O", 0.7616, 0.0159, 0.7839], ["O", 0.5672, 0.6745, 0.6808], ["O", 0.0116, 0.7227, 0.8507], ["O", 0.5556, 0.1428, 0.8029], ["O", 0.1605, 0.6653, 0.7895], ["O", 0.0332, 0.8732, 0.7975], ["O", 0.861, 0.8237, 0.6696], ["O", 0.3212, 0.144, 0.9654], ["O", 0.7936, 0.1439, 0.6232], ["O", 0.5186, 0.6384, 0.9103], ["O", 0.2578, 0.1472, 0.9116], ["O", 0.442, 0.5006, 0.7313], ["O", 0.3307, 0.6871, 0.6234], ["O", 0.1295, 0.1898, 0.7711], ["Ta", 0.8134, 0.4727, 0.935], ["O", 0.1863, 0.5417, 0.7365], ["O", 0.2571, 0.643, 0.6823], ["Ta", 0.6525, 0.1171, 0.9371], ["O", 0.5895, 0.1042, 0.7476], ["O", 0.163, 0.3404, 0.9637], ["O", 0.7839, 0.3529, 0.8428], ["O", 0.2763, 0.3265, 0.6847], ["O", 0.8027, 0.7898, 0.849], ["Ta", 0.5124, 0.2116, 0.7684], ["Ta", 0.3172, 0.0519, 0.8851], ["O", 0.9663, 0.2334, 0.7185], ["O", 0.0018, 0.3386, 0.8041], ["O", 0.5367, 0.5293, 0.6234], ["Ta", 0.4618, 0.4777, 0.8155], ["O", 0.6749, 0.817, 0.9648], ["O", 0.741, 0.6885, 0.7392], ["O", 0.9546, 0.049, 0.8266], ["O", 0.1797, 0.0319, 0.6676], ["O", 0.3219, 0.5098, 0.7868], ["O", 0.6755, 0.332, 0.9647], ["Ta", 0.1951, 0.2158, 0.6532], ["O", 0.1112, 0.5502, 0.8589], ["Y", 0.1668, 0.5124, 0.9388], ["O", 0.7894, 0.7739, 0.9072], ["O", 0.1031, 0.7532, 0.672], ["O", 0.589, 0.6634, 0.8038], ["O", 0.5495, 0.7444, 0.8602]]}, "structure_after_r2scan": {"lattice_angstrom": [[9.228, 5.328, 0.0], [-9.228, 5.328, 0.0], [0.0, 0.0, 46.608]], "sites_fractional": [["Si", 0.9947, 0.4992, 0.5897], ["Si", 0.1698, 0.835, 0.5867], ["Si", 0.0055, 0.0019, 0.5868], ["Si", 0.166, 0.3332, 0.5889], ["Si", 0.3343, 0.6688, 0.5882], ["Si", 0.3334, 0.1727, 0.5893], ["Si", 0.5062, 0.503, 0.5884], ["Si", 0.6687, 0.8315, 0.5879], ["Si", 0.4998, 0.9997, 0.5868], ["Si", 0.6676, 0.3343, 0.5874], ["Si", 0.8383, 0.6718, 0.5867], ["Si", 0.828, 0.1633, 0.5885], ["C", 0.1652, 0.6647, 0.5753], ["C", 0.3344, 0.0038, 0.575], ["C", 0.1678, 0.1697, 0.574], ["C", 0.3355, 0.5014, 0.5762], ["C", 0.5019, 0.8331, 0.5745], ["C", 0.5012, 0.3349, 0.575], ["C", 0.6697, 0.668, 0.5738], ["C", 0.8351, 0.0, 0.5753], ["C", 0.6656, 0.1667, 0.5739], ["C", 0.8337, 0.5023, 0.5744], ["C", 0.0043, 0.8353, 0.5735], ["C", 0.9977, 0.3332, 0.5764], ["Si", 0.1658, 0.6656, 0.5343], ["Si", 0.3334, 0.0013, 0.5341], ["Si", 0.167, 0.1674, 0.5339], ["Si", 0.3339, 0.5002, 0.5346], ["Si", 0.5005, 0.8329, 0.534], ["Si", 0.5, 0.3335, 0.5343], ["Si", 0.667, 0.6666, 0.5337], ["Si", 0.8336, 0.0001, 0.5342], ["Si", 0.6663, 0.1666, 0.5338], ["Si", 0.8335, 0.5004, 0.534], ["Si", 0.0008, 0.8336, 0.5334], ["Si", 0.9993, 0.3332, 0.5348], ["C", 0.1667, 0.5, 0.5206], ["C", 0.3333, 0.8333, 0.5206], ["C", 0.1667, 1.0, 0.5206], ["C", 0.3333, 0.3333, 0.5206], ["C", 0.5, 0.6667, 0.5206], ["C", 0.5, 0.1667, 0.5206], ["C", 0.6667, 0.5, 0.5206], ["C", 0.8333, 0.8333, 0.5206], ["C", 0.6667, 1.0, 0.5206], ["C", 0.8333, 0.3333, 0.5206], ["C", 0.0, 0.6667, 0.5206], ["C", 0.0, 0.1667, 0.5206], ["Si", 0.1667, 0.5, 0.4799], ["Si", 0.3333, 0.8333, 0.4799], ["Si", 0.1667, 1.0, 0.4799], ["Si", 0.3333, 0.3333, 0.4799], ["Si", 0.5, 0.6667, 0.4799], ["Si", 0.5, 0.1667, 0.4799], ["Si", 0.6667, 0.5, 0.4799], ["Si", 0.8333, 0.8333, 0.4799], ["Si", 0.6667, 1.0, 0.4799], ["Si", 0.8333, 0.3333, 0.4799], ["Si", 0.0, 0.6667, 0.4799], ["Si", 0.0, 0.1667, 0.4799], ["C", 0.1667, 0.6667, 0.4664], ["C", 0.3333, 0.0, 0.4664], ["C", 0.1667, 0.1667, 0.4664], ["C", 0.3333, 0.5, 0.4664], ["C", 0.5, 0.8333, 0.4664], ["C", 0.5, 0.3333, 0.4664], ["C", 0.6667, 0.6667, 0.4664], ["C", 0.8333, 0.0, 0.4664], ["C", 0.6667, 0.1667, 0.4664], ["C", 0.8333, 0.5, 0.4664], ["C", 0.0, 0.8333, 0.4664], ["C", 0.0, 0.3333, 0.4664], ["Si", 0.1667, 0.6667, 0.4259], ["Si", 0.3333, 0.0, 0.4259], ["Si", 0.1667, 0.1667, 0.4259], ["Si", 0.3333, 0.5, 0.4259], ["Si", 0.5, 0.8333, 0.4259], ["Si", 0.5, 0.3333, 0.4259], ["Si", 0.6667, 0.6667, 0.4259], ["Si", 0.8333, 0.0, 0.4259], ["Si", 0.6667, 0.1667, 0.4259], ["Si", 0.8333, 0.5, 0.4259], ["Si", 0.0, 0.8333, 0.4259], ["Si", 0.0, 0.3333, 0.4259], ["C", 1.0, 0.5, 0.4125], ["C", 0.1667, 0.8333, 0.4125], ["C", 0.0, 0.0, 0.4125], ["C", 0.1667, 0.3333, 0.4125], ["C", 0.3333, 0.6667, 0.4125], ["C", 0.3333, 0.1667, 0.4125], ["C", 0.5, 0.5, 0.4125], ["C", 0.6667, 0.8333, 0.4125], ["C", 0.5, 1.0, 0.4125], ["C", 0.6667, 0.3333, 0.4125], ["C", 0.8333, 0.6667, 0.4125], ["C", 0.8333, 0.1667, 0.4125], ["Si", 1.0, 0.5, 0.3719], ["Si", 0.1667, 0.8333, 0.3719], ["Si", 0.0, 0.0, 0.3719], ["Si", 0.1667, 0.3333, 0.3719], ["Si", 0.3333, 0.6667, 0.3719], ["Si", 0.3333, 0.1667, 0.3719], ["Si", 0.5, 0.5, 0.3719], ["Si", 0.6667, 0.8333, 0.3719], ["Si", 0.5, 1.0, 0.3719], ["Si", 0.6667, 0.3333, 0.3719], ["Si", 0.8333, 0.6667, 0.3719], ["Si", 0.8333, 0.1667, 0.3719], ["C", 0.1667, 0.6667, 0.3584], ["C", 0.3333, 0.0, 0.3584], ["C", 0.1667, 0.1667, 0.3584], ["C", 0.3333, 0.5, 0.3584], ["C", 0.5, 0.8333, 0.3584], ["C", 0.5, 0.3333, 0.3584], ["C", 0.6667, 0.6667, 0.3584], ["C", 0.8333, 0.0, 0.3584], ["C", 0.6667, 0.1667, 0.3584], ["C", 0.8333, 0.5, 0.3584], ["C", 0.0, 0.8333, 0.3584], ["C", 0.0, 0.3333, 0.3584], ["H", 0.1667, 0.6667, 0.3354], ["H", 0.3333, 0.0, 0.3354], ["H", 0.1667, 0.1667, 0.3354], ["H", 0.3333, 0.5, 0.3354], ["H", 0.5, 0.8333, 0.3354], ["H", 0.5, 0.3333, 0.3354], ["H", 0.6667, 0.6667, 0.3354], ["H", 0.8333, 0.0, 0.3354], ["H", 0.6667, 0.1667, 0.3354], ["H", 0.8333, 0.5, 0.3354], ["H", 0.0, 0.8333, 0.3354], ["H", 0.0, 0.3333, 0.3354], ["Si", 0.995, 0.4978, 0.0003], ["Si", 0.1665, 0.8329, 0.0004], ["Si", 0.9993, 0.9991, 0.9998], ["Si", 0.1653, 0.3327, 0.9988], ["Si", 0.332, 0.6651, 0.9992], ["Si", 0.3315, 0.1631, 0.001], ["Si", 0.498, 0.4998, 0.9996], ["Si", 0.6665, 0.8291, 0.9996], ["Si", 0.5002, 0.9994, 0.0008], ["Si", 0.6654, 0.3298, 0.0006], ["Si", 0.8294, 0.6621, 0.9998], ["Si", 0.83, 0.1655, 1.0], ["C", 0.1643, 0.6651, 0.013], ["C", 0.333, 0.9977, 0.0141], ["C", 0.165, 0.1655, 0.0132], ["C", 0.3322, 0.4987, 0.0132], ["C", 0.5004, 0.8316, 0.0127], ["C", 0.4985, 0.3321, 0.0126], ["C", 0.6657, 0.6643, 0.0138], ["C", 0.8325, 0.9986, 0.0124], ["C", 0.6653, 0.1652, 0.0145], ["C", 0.8305, 0.4983, 0.0138], ["C", 0.9971, 0.8307, 0.0128], ["C", 0.9978, 0.3319, 0.013], ["Si", 0.1662, 0.6663, 0.0537], ["Si", 0.3333, 0.9994, 0.0542], ["Si", 0.1662, 0.1667, 0.0538], ["Si", 0.3332, 0.4997, 0.0536], ["Si", 0.5001, 0.8327, 0.0536], ["Si", 0.4996, 0.3332, 0.0537], ["Si", 0.6664, 0.6662, 0.054], ["Si", 0.8332, 0.9997, 0.0536], ["Si", 0.6665, 0.1666, 0.0543], ["Si", 0.8328, 0.4997, 0.0541], ["Si", 0.9991, 0.8326, 0.0537], ["Si", 0.9996, 0.3331, 0.0536], ["C", 0.1667, 0.5, 0.0674], ["C", 0.3333, 0.8333, 0.0674], ["C", 0.1667, 1.0, 0.0674], ["C", 0.3333, 0.3333, 0.0674], ["C", 0.5, 0.6667, 0.0674], ["C", 0.5, 0.1667, 0.0674], ["C", 0.6667, 0.5, 0.0674], ["C", 0.8333, 0.8333, 0.0674], ["C", 0.6667, 1.0, 0.0674], ["C", 0.8333, 0.3333, 0.0674], ["C", 0.0, 0.6667, 0.0674], ["C", 0.0, 0.1667, 0.0674], ["Si", 0.1667, 0.5, 0.108], ["Si", 0.3333, 0.8333, 0.108], ["Si", 0.1667, 1.0, 0.108], ["Si", 0.3333, 0.3333, 0.108], ["Si", 0.5, 0.6667, 0.108], ["Si", 0.5, 0.1667, 0.108], ["Si", 0.6667, 0.5, 0.108], ["Si", 0.8333, 0.8333, 0.108], ["Si", 0.6667, 1.0, 0.108], ["Si", 0.8333, 0.3333, 0.108], ["Si", 0.0, 0.6667, 0.108], ["Si", 0.0, 0.1667, 0.108], ["C", 0.1667, 0.6667, 0.1216], ["C", 0.3333, 0.0, 0.1216], ["C", 0.1667, 0.1667, 0.1216], ["C", 0.3333, 0.5, 0.1216], ["C", 0.5, 0.8333, 0.1216], ["C", 0.5, 0.3333, 0.1216], ["C", 0.6667, 0.6667, 0.1216], ["C", 0.8333, 0.0, 0.1216], ["C", 0.6667, 0.1667, 0.1216], ["C", 0.8333, 0.5, 0.1216], ["C", 0.0, 0.8333, 0.1216], ["C", 0.0, 0.3333, 0.1216], ["Si", 0.1667, 0.6667, 0.1621], ["Si", 0.3333, 0.0, 0.1621], ["Si", 0.1667, 0.1667, 0.1621], ["Si", 0.3333, 0.5, 0.1621], ["Si", 0.5, 0.8333, 0.1621], ["Si", 0.5, 0.3333, 0.1621], ["Si", 0.6667, 0.6667, 0.1621], ["Si", 0.8333, 0.0, 0.1621], ["Si", 0.6667, 0.1667, 0.1621], ["Si", 0.8333, 0.5, 0.1621], ["Si", 0.0, 0.8333, 0.1621], ["Si", 0.0, 0.3333, 0.1621], ["C", 1.0, 0.5, 0.1755], ["C", 0.1667, 0.8333, 0.1755], ["C", 0.0, 0.0, 0.1755], ["C", 0.1667, 0.3333, 0.1755], ["C", 0.3333, 0.6667, 0.1755], ["C", 0.3333, 0.1667, 0.1755], ["C", 0.5, 0.5, 0.1755], ["C", 0.6667, 0.8333, 0.1755], ["C", 0.5, 1.0, 0.1755], ["C", 0.6667, 0.3333, 0.1755], ["C", 0.8333, 0.6667, 0.1755], ["C", 0.8333, 0.1667, 0.1755], ["Si", 1.0, 0.5, 0.2161], ["Si", 0.1667, 0.8333, 0.2161], ["Si", 0.0, 0.0, 0.2161], ["Si", 0.1667, 0.3333, 0.2161], ["Si", 0.3333, 0.6667, 0.2161], ["Si", 0.3333, 0.1667, 0.2161], ["Si", 0.5, 0.5, 0.2161], ["Si", 0.6667, 0.8333, 0.2161], ["Si", 0.5, 1.0, 0.2161], ["Si", 0.6667, 0.3333, 0.2161], ["Si", 0.8333, 0.6667, 0.2161], ["Si", 0.8333, 0.1667, 0.2161], ["C", 0.1667, 0.6667, 0.2296], ["C", 0.3333, 0.0, 0.2296], ["C", 0.1667, 0.1667, 0.2296], ["C", 0.3333, 0.5, 0.2296], ["C", 0.5, 0.8333, 0.2296], ["C", 0.5, 0.3333, 0.2296], ["C", 0.6667, 0.6667, 0.2296], ["C", 0.8333, 0.0, 0.2296], ["C", 0.6667, 0.1667, 0.2296], ["C", 0.8333, 0.5, 0.2296], ["C", 0.0, 0.8333, 0.2296], ["C", 0.0, 0.3333, 0.2296], ["H", 0.1667, 0.6667, 0.2526], ["H", 0.3333, 0.0, 0.2526], ["H", 0.1667, 0.1667, 0.2526], ["H", 0.3333, 0.5, 0.2526], ["H", 0.5, 0.8333, 0.2526], ["H", 0.5, 0.3333, 0.2526], ["H", 0.6667, 0.6667, 0.2526], ["H", 0.8333, 0.0, 0.2526], ["H", 0.6667, 0.1667, 0.2526], ["H", 0.8333, 0.5, 0.2526], ["H", 0.0, 0.8333, 0.2526], ["H", 0.0, 0.3333, 0.2526], ["Ta", 0.5968, 0.9718, 0.7545], ["O", 0.8533, 0.6957, 0.6222], ["O", 0.5609, 0.5444, 0.8468], ["O", 0.1729, 0.8341, 0.6227], ["O", 0.4338, 0.8727, 0.7803], ["Ta", 0.1141, 0.6287, 0.7067], ["Ta", 0.1228, 0.7036, 0.883], ["O", 0.8143, 0.6437, 0.9638], ["O", 0.779, 0.3058, 0.9172], ["O", 0.0088, 0.132, 0.669], ["O", 0.1494, 0.8893, 0.9086], ["O", 0.6662, 0.4977, 0.92], ["Y", 0.9766, 0.5551, 0.8198], ["O", 0.9731, 0.5928, 0.9113], ["O", 0.4551, 0.9361, 0.6724], ["O", 0.7058, 0.2376, 0.6719], ["Y", 0.7193, 0.9462, 0.8239], ["O", 0.3173, 0.1536, 0.7484], ["O", 0.7295, 0.5293, 0.666], ["O", 0.6712, 0.8153, 0.6233], ["O", 0.0145, 0.9858, 0.7226], ["O", 0.9544, 0.4801, 0.6856], ["O", 0.6798, 0.3374, 0.6222], ["O", 0.3238, 0.6623, 0.9647], ["O", 0.5104, 0.4205, 0.7833], ["Ta", 0.6791, 0.6707, 0.6482], ["O", 0.2804, 0.3862, 0.8266], ["O", 0.2296, 0.7991, 0.7319], ["O", 0.4741, 0.2161, 0.8633], ["O", 0.9719, 0.4975, 0.6251], ["O", 0.833, 0.579, 0.7857], ["Ta", 0.1667, 0.0032, 0.9435], ["Y", 0.1295, 0.9204, 0.7515], ["Ta", 0.8161, 0.4248, 0.6542], ["O", 0.6508, 0.3893, 0.7371], ["Ta", 0.0255, 0.9231, 0.8345], ["O", 0.511, 0.516, 0.9644], ["Y", 0.4683, 0.8517, 0.8976], ["O", 0.3097, 0.8827, 0.8701], ["O", 0.5113, 0.011, 0.9659], ["Ta", 0.6484, 0.6605, 0.9382], ["O", 0.4924, 0.9856, 0.622], ["Ta", 0.2801, 0.69, 0.7657], ["O", 0.011, 0.9969, 0.9637], ["O", 0.4546, 0.7679, 0.7356], ["Ta", 0.6063, 0.2272, 0.8361], ["O", 0.7104, 0.929, 0.7263], ["O", 0.1877, 0.0502, 0.8547], ["Ta", 0.5611, 0.6885, 0.7197], ["Ta", 0.7885, 0.5751, 0.7489], ["Ta", 0.099, 0.2743, 0.8084], ["O", 0.66, 0.0941, 0.8441], ["Ta", 0.6572, 0.7014, 0.8734], ["O", 0.6769, 0.9916, 0.9175], ["Ta", 0.8974, 0.0431, 0.7033], ["O", 0.7314, 0.9843, 0.6741], ["O", 0.0263, 0.9963, 0.6216], ["O", 0.982, 0.4982, 0.9646], ["O", 0.2548, 0.6711, 0.9054], ["Ta", 0.6483, 0.0633, 0.6529], ["O", 0.4729, 0.0655, 0.9116], ["Ta", 0.0361, 0.8688, 0.6508], ["O", 0.8118, 0.1605, 0.9651], ["Ta", 0.3004, 0.7925, 0.6522], ["O", 0.327, 0.1913, 0.6238], ["Y", 0.2028, 0.3263, 0.7289], ["O", 0.9602, 0.658, 0.7282], ["O", 0.1663, 0.3272, 0.6238], ["O", 0.1691, 0.8511, 0.9651], ["O", 0.7345, 0.0426, 0.7818], ["O", 0.5679, 0.6737, 0.6793], ["O", 0.0236, 0.7542, 0.8494], ["O", 0.5181, 0.1822, 0.7988], ["O", 0.1357, 0.6925, 0.7857], ["O", 0.0645, 0.9163, 0.7963], ["O", 0.8635, 0.8192, 0.6704], ["O", 0.3198, 0.1442, 0.9659], ["O", 0.7956, 0.144, 0.6232], ["O", 0.5195, 0.6538, 0.9079], ["O", 0.2565, 0.1516, 0.9128], ["O", 0.4327, 0.5058, 0.7294], ["O", 0.3322, 0.6855, 0.6234], ["O", 0.1387, 0.2422, 0.7722], ["Ta", 0.8135, 0.4771, 0.9362], ["O", 0.1655, 0.5285, 0.7342], ["O", 0.2656, 0.6508, 0.6804], ["Ta", 0.6601, 0.1253, 0.9381], ["O", 0.5643, 0.1214, 0.7445], ["O", 0.1621, 0.339, 0.9644], ["O", 0.7613, 0.4057, 0.8369], ["O", 0.2864, 0.327, 0.6832], ["O", 0.8199, 0.8281, 0.8474], ["Ta", 0.5018, 0.2493, 0.7623], ["Ta", 0.3243, 0.0644, 0.8866], ["O", 0.9635, 0.2166, 0.7199], ["O", 0.9995, 0.3701, 0.8057], ["O", 0.5373, 0.5242, 0.6235], ["Ta", 0.4686, 0.5319, 0.809], ["O", 0.6739, 0.8106, 0.9643], ["O", 0.7185, 0.7008, 0.7414], ["O", 0.9741, 0.0871, 0.8256], ["O", 0.1822, 0.0293, 0.6678], ["O", 0.3276, 0.5651, 0.7853], ["O", 0.6771, 0.3272, 0.9654], ["Ta", 0.1969, 0.2137, 0.6527], ["O", 0.094, 0.5588, 0.8583], ["Y", 0.1633, 0.5052, 0.9391], ["O", 0.7874, 0.7614, 0.9056], ["O", 0.117, 0.7629, 0.6725], ["O", 0.5957, 0.7254, 0.8027], ["O", 0.5791, 0.8144, 0.8617]]}, "definitions": "The barrier for holes is the channel's valence edge less the insulator's, and that for electrons is the insulator's conduction edge less the channel's. By our own rule, the glass's valence edge passes over one filled level for every 20 anions, which in oxides usually puts it 0.2 to 0.7 eV under the highest, and with nitrogen can put it further. Its conduction edge passes over up to as many empty levels that are spread over fewer than ten atoms.", "run_times": ["r²SCAN and HSE06 on the channel's crystal (8 atoms): 8 s on 16 vCPUs (Intel Xeon).", "melt, quench and vibrations of the glass with PET-MAD, 6 runs (99 atoms): 1,159 to 2,492 s each on 4 vCPUs (AMD EPYC, Intel Xeon).", "r²SCAN relaxation of the glass in the DFT code, 6 runs (99 atoms): 208 to 518 s each on 16 vCPUs (AMD EPYC, Intel Xeon).", "levels of the glass in the DFT code, once with HSE06 and twice with dielectric-dependent PBE0, 6 runs (99 atoms): 199 to 825 s each on 16 vCPUs (AMD EPYC, Intel Xeon).", "melt and quench of the insulator on the channel with PET-MAD, 10 runs (279 atoms): 1,349 to 1,879 s each on 16 vCPUs (AMD EPYC).", "r²SCAN relaxation of the stack in the DFT code, 10 runs (375 atoms): 204 to 418 s each on 16 vCPUs (AMD EPYC, Intel Xeon)."]}